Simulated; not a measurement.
{"formula": "Na3Ca3AlSb4", "space_group": "P6_3mc", "property": "large polarons", "method": {"name": "r²SCAN+rVV10, by Fröhlich's model and Feynman's solution of it, from the band masses, the Born charges and the vibrations at Γ, with the response to a field in r²SCAN", "program": "dft", "known_error": "In our tests on six simple semiconductors and halides, the electrons' coupling lay within 20% of the value that follows from measurements in five (listed by Devreese, arXiv:cond-mat/0004497) and was half of it in CuCl (whose measured phonon we took from memory), and holes, edges of d or f bands and compounds of Pb, Bi or Po weren't tested."}, "notes": ["Spin–orbit coupling is left out. Where an edge is made of the levels of Sb, other than s levels, it can change that carrier's mass severalfold, and the other values change with the mass.", "Masses are in electron masses, at the polar phonons' energy from each band edge, and α is the Fröhlich coupling. The model leaves out short-range forces, which can trap a carrier whatever its α.", "The remaining notes are on the crystal's structure and ground state.", "Without spin–orbit coupling, a narrow gap in r²SCAN+rVV10 of a compound of Sb, Te, Hg or Tl can be too wide as well as too narrow."], "caution": "Some of these results are doubtful; see the notes after them.", "structure": {"cell": {"a": 9.974, "c": 7.578}, "sites": [["Na", "6c", 0.1409, 0.8591, 0], ["Ca", "6c", 0.4791, 0.5209, 0.3227], ["Al", "2b", "1/3", "2/3", 0.6973], ["Sb", "2b", "1/3", "2/3", 0.0556], ["Sb", "6c", 0.1874, 0.8126, 0.5913]], "relaxed_in": "r²SCAN+rVV10", "starting_structure": "a measured one from the Crystallography Open Database"}, "values": {"electron_frohlich_coupling": 0.882, "electron_polaron_binding_meV": 21, "electron_polaron_mass_m_e": 0.47, "hole_frohlich_coupling": 0.829, "hole_polaron_binding_meV": 20, "hole_polaron_mass_m_e": 0.35, "mean_longitudinal_polar_phonon_meV": 23}, "ground_state": {"method": "r²SCAN+rVV10", "program": "dft", "energy_above_hull_meV_per_atom": 0, "magnetic_order": "none"}, "notes_on_the_results": {"notes": ["ε∞ is 7.92 and ε₀ is 14.4, and 1/ε∞ − 1/ε₀, as a mean over directions, is 0.0569. The longitudinal polar modes that screen most lie between 20 and 32 meV.", "Electrons, at Γ: the conductivity mass is 0.40, and α uses ⟨√m⟩² = 0.41. Summed over the polar modes, α is 0.88, and with a mean phonon of 23 meV the length √(ħ/2mω) is 20.1 Å. The polaron is bound by 20.7 meV, and its mass is 0.47.", "Holes, at Γ: the conductivity mass is 0.29, and α uses ⟨√m⟩² = 0.36. Summed over the polar modes, α is 0.83, and with a mean phonon of 23 meV the length √(ħ/2mω) is 21.4 Å. The polaron is bound by 19.5 meV, and its mass is 0.35. With the band's anisotropy, the coupling is taken to add to the polaron's mass as α = 1.07 would in a round band. By direction and band, the masses run from about 0.13 to 0.72 or more, so one mass stands for them only roughly.", "With so narrow a calculated gap, ε∞ and a light band's mass can be far off, and the polarons' values with them."]}, "run_times": {"this_property": ["r²SCAN+rVV10 finite-difference Γ-point phonons with their ground state (22 atoms, 80 k-points): 6.3 min on 16 vCPUs (Intel Xeon).", "r²SCAN DFPT permittivity and Born charges with their ground state (22 atoms, 80 k-points, 252-point k-mesh for the density and further k-points of its own for the field's response): 2.2 min on 16 vCPUs (AMD EPYC).", "r²SCAN+rVV10 single point with band energies (22 atoms, 4×4×4 k-mesh, bands at 42 k-points): 72 s on 16 vCPUs (Intel Xeon).", "Together these used 2.6 vCPU-hours."]}}